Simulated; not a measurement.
{"formula": "Sc4C2TeSe", "space_group": "P-6m2", "property": "orbital make-up of the electronic states", "method": {"name": "r²SCAN, with Löwdin's projections of the states", "program": "our DFT code", "known_error": "In our tests on 61 crystals, our DFT code and VASP agreed within 0.05 eV on a centre and 1 point on a share nine times in ten, but another choice of orbitals often changes a share by 10 to 60% of itself, and typically moves a centre by 0.1 eV, or by 0.3 for an early metal's d and 0.7 for a metal's p."}, "notes": ["Our DFT code projects the states on free atoms' orbitals, made orthogonal by Löwdin's method, and our own script averages over energy, so counts and shares are approximate.", "A shell's centre is the mean energy of the middle 80% of its filled states, over all its element's atoms, and its marks are the means around their 10% and 90% points. Its count includes its share of the bonds, so a formally empty shell has one too.", "Energies are from the Fermi level, and states are counted down to −17 eV. A shell may have gaps between its marks, so its centre is a mean and needn't be a level. Weight in a distant band can pull a mark far out, and the centre too.", "Densities of states are of both spins, and are converged to about 5%, except beside narrow peaks and in dips. Those at the Fermi level are averaged over about 0.1 eV, so beside a steep edge they take in its tail.", "The rest of the states lies in shells that aren't named, such as most elements' outer s, or in no orbital, as between the atoms. Most metals' empty p shells aren't projected on, so their neighbours' counts and shares take in part of that weight.", "The d shell of Sc is wide enough to take in part of the neighbours' states, so its weight in the filled states and at the Fermi level can be too high.", "These states are calculated without spin–orbit coupling, which would split Se 4p and Te 5p."], "values": {"filled_shells": {"Sc 3d": {"electrons_per_atom": 1.7, "centre_eV": -2.89, "lower_mark_eV": null, "upper_mark_eV": -1.3}, "C 2p": {"electrons_per_atom": 3.6, "centre_eV": -2.15, "lower_mark_eV": -3.4, "upper_mark_eV": -1.5}, "Te 5s": {"electrons_per_atom": 1.7, "centre_eV": -11.82, "lower_mark_eV": -12.9, "upper_mark_eV": -9.3}, "Te 5p": {"electrons_per_atom": 4.6, "centre_eV": -3.46, "lower_mark_eV": -5.4, "upper_mark_eV": -1.1}, "Se 4p": {"electrons_per_atom": 4.8, "centre_eV": -3.97, "lower_mark_eV": -5.5, "upper_mark_eV": -2.1}}, "states_at_the_fermi_level_per_eV_per_atom": 0.19, "mean_states_per_eV_per_atom_in_ranges_from_the_fermi_level": {"−1.5 to 0 eV": 0.18, "−0.3 to 0 eV": 0.14, "0 to 0.3 eV": 0.29, "0 to 1.5 eV": 0.35}, "shares_at_the_fermi_level_percent": {"Sc 3d": 74, "Te 5p": 17, "C 2p": 4, "Se 4p": 1, "the rest": 4}, "states_at_the_fermi_level_per_eV_per_atom_of_its_element": {"Sc 3d": 0.28, "C 2p": 0.028, "Te 5s": 0.002, "Te 5p": 0.26, "Se 4p": 0.023}}, "structure": {"cell": {"a": 3.535, "c": 12.774}, "sites": [["Sc", "2g", 0, 0, 0.3555], ["Sc", "2h", "1/3", "2/3", 0.1689], ["C", "2i", "2/3", "1/3", 0.2594], ["Te", "1a", 0, 0, 0], ["Se", "1d", "1/3", "2/3", 0.5]], "relaxed_in": "r²SCAN", "starting_structure": "a calculated one from the Open Quantum Materials Database"}, "ground_state": {"method": "r²SCAN", "program": "our DFT code", "energy_above_hull_meV_per_atom": 0, "magnetic_order": "none"}, "notes_on_the_results": {"notes": ["Part of Sc 3d lies far down, among the s bands, which pull its lower mark down to −8.3 eV, so that isn't given as a value.", "Within 1.5 eV of the Fermi level the density of states, per eV and atom and averaged over about 0.1 eV, is highest (0.78) at the lower end of that range. Within 1.5 eV of the Fermi level it is lowest (0.069) at −0.45 eV."]}, "run_times": {"this_property": ["Our DFT code, r²SCAN single point with density of states (8 atoms, 432 k-points, 2,646-point k-mesh for the density of states): 66 s on 4 vCPUs (AMD EPYC)."]}}